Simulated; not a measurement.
{"series": "The residual resistivity of aluminides with Ti on sites of Al, about 12 for each 100 of all the crystal's sites", "what_changes": "the host", "about": "These values are gathered from the members' own records, and the series may have further members that aren't given here. A pair of members is compared in the methods that have both. The methods disagree on it if two put it in opposite orders, each by more than any stated margin, and it's otherwise too close to tell if one is within that margin. Signs are counted likewise. A percentage is null where the mean size is within the margin. Agreement between methods doesn't show that they're right.", "quantities": [{"quantity": "the residual resistivity, in µΩ·cm", "methods_and_checks": ["The Kubo–Greenwood formula on plane-wave DFT in VASP, with our own extrapolation from an added scattering rate η to none, in three random supercells of about 200 sites, with their atoms at rest after relaxations by a learned potential and then PBEsol. The cells' scatter leaves a value unsure by several per cent or more, in all the methods alike, so close members' order is unsure. We didn't calculate whether a crystal would hold so much disorder. We compared about 680 of our results with about 3 defects for each 100 sites, in PBEsol, with the dilute limit by another method and program, which they needn't match exactly. In hosts with ample carriers, about 530 defects with no spin gave a median of 0.99 times that limit, with four fifths between 0.78 and 1.22 times, and all between 0.3 and 2.5. Another 70 weak scatterers, whose limit is under 5 µΩ·cm, gave 0.8 to 2.3 times, and 34 that were run with spin 0.2 to 1.9. In semimetals and other hosts with few carriers, 46 gave 0.1 to 3.3 times. That leaves out the cases that we call unresolved and ten whose guests lay in another place, and no larger amount was compared. The functionals share these errors, so their spread is no bound on them. This method narrowly passed its lab check on crystals. r²SCAN (or PBEsol, for three with moments) was off by a factor of 1.32 on average, where our limit for passing is 1.35, against the measured residual resistivities of 21 crystals with 2 to 26% of vacancies or solutes. It gave 0.6 to 1.3 times the measured value, but 3.5 times for one nitride whose perfect crystal is unstable. It put in the right order all ten pairs that differ only in amount, and whose measured values differ by over 20%. None had interstitials or exchanged atoms, and none was of NiAl, TiN, Ru, Mo, Rh or Ir."], "members": [{"member": "CuAl2 (θ phase), with 11.9 for each 100 of all its sites, which is 18% of its Al sites", "r²SCAN": 105.0, "PBEsol": 102.0, "LDA": 102.0}, {"member": "IrAl (CsCl type), with 11.8 for each 100 of all its sites, which is 24% of its Al sites", "note": "Spin–orbit coupling, which these values lack, raised the resistivity of a lone defect of their sort by 33% in our other runs. A cell changed its shape by 7%, which a film's surroundings might not allow.", "r²SCAN": 63.0, "PBEsol": 62.7, "LDA": 64.3}, {"member": "NiAl (CsCl type), with 11.8 for each 100 of all its sites, which is 24% of its Al sites", "r²SCAN": 70.6, "PBEsol": 73.8, "LDA": 75.8}, {"member": "RhAl (CsCl type), with 11.8 for each 100 of all its sites, which is 24% of its Al sites", "r²SCAN": 92.2, "PBEsol": 94.9, "LDA": 96.7}, {"member": "RuAl (CsCl type), with 11.8 for each 100 of all its sites, which is 24% of its Al sites", "r²SCAN": 33.9, "PBEsol": 35.2, "LDA": 35.6}], "agreement": {"margin": 2.0, "all methods": {"on_each_member's_sign": {"agree": 5, "disagree": 0}, "on_each_pair's_order": {"agree": 10, "disagree": 0}}, "PBEsol against r²SCAN": {"on_each_member's_sign": {"agree": 5, "disagree": 0}, "on_each_pair's_order": {"agree": 10, "disagree": 0}, "mean_difference": 0.78, "mean_absolute_difference_as_percent_of_the_mean_size": 2.9, "mean_absolute_difference_in_changes_between_members_as_percent_of_their_mean_size": 9.0}, "LDA against r²SCAN": {"on_each_member's_sign": {"agree": 5, "disagree": 0}, "on_each_pair's_order": {"agree": 10, "disagree": 0}, "mean_difference": 1.94, "mean_absolute_difference_as_percent_of_the_mean_size": 4.3, "mean_absolute_difference_in_changes_between_members_as_percent_of_their_mean_size": 11.4}}}]}